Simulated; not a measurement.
{"formula": "NbMn2Rh3", "space_group": "Cmmm", "property": "electric field gradients and quadrupole couplings", "method": {"name": "r²SCAN", "program": "dft", "known_error": "In our tests on 74 crystals, none a known magnet or with a U, 83 quadrupole couplings lay typically 10% from the measured ones, but small ones can be far off, and in four salts with nearly degenerate d orbitals Fe's Mössbauer splittings were mostly 1.6 to 3 times too large."}, "notes": ["The gradients are for atoms at rest. Vzz is the tensor's principal value of largest size. A coupling is the size of eQVzz/h, for the isotope's tabulated quadrupole moment Q (Stone, IAEA, INDC(NDS)-0833, 2021). A site's number counts its element's sites in the structure's order.", "The gradients are those of the magnetic state, whose order, uneven filling of the orbitals or slight distortion can give a site a gradient or an asymmetry that the structure's symmetry forbids. Where it makes a site's atoms differ, the largest is given. An NQR line leaves out the hyperfine field of that order, which would split it.", "The remaining notes are on the crystal's structure and ground state.", "r²SCAN can give a metal moments that are too large, or that the real one lacks, and can choose the wrong order.", "r²SCAN's large moments on Mn made several metals' volumes over 5% too large in our tests."], "caution": "Some of these results are doubtful; see the notes after them.", "structure": {"cell": {"a": 4.397, "b": 13.175, "c": 6.145}, "sites": [["Nb", "4i", 0, 0.34, 0], ["Mn", "2a", 0, 0, 0], ["Mn", "2d", 0, 0, 0.5], ["Mn", "4j", 0, 0.3324, 0.5], ["Rh", "4l", 0, 0.5, 0.2536], ["Rh", "8n", 0, 0.1687, 0.2467]], "relaxed_in": "r²SCAN", "starting_structure": "a calculated one from the Alexandria database"}, "values": {"sites": {"Nb": {"Vzz_1e21_V_per_m2": -0.93, "asymmetry": 0.53, "Vzz_axis": "along a", "isotope": "93Nb", "quadrupole_coupling_size_MHz": 7.22, "highest_NQR_line_MHz": 1.18}, "Mn1": {"Vzz_1e21_V_per_m2": -0.29, "asymmetry": 0.63, "isotope": "55Mn", "quadrupole_coupling_size_MHz": 2.34, "highest_NQR_line_MHz": 0.657}, "Mn2": {"Vzz_1e21_V_per_m2": 0.72, "asymmetry": 0.81, "isotope": "55Mn", "quadrupole_coupling_size_MHz": 5.77, "highest_NQR_line_MHz": 1.58}, "Mn3": {"Vzz_1e21_V_per_m2": -0.38, "asymmetry": 0.18, "isotope": "55Mn", "quadrupole_coupling_size_MHz": 3.0, "highest_NQR_line_MHz": 0.894}, "Rh1": {"Vzz_1e21_V_per_m2": 4.78, "asymmetry": 0.38}, "Rh2": {"Vzz_1e21_V_per_m2": 2.51, "asymmetry": 0.97}}}, "ground_state": {"method": "r²SCAN", "program": "dft", "energy_above_hull_meV_per_atom": 0, "magnetic_order": "ferromagnetic"}, "notes_on_the_results": {"notes": ["By Löwdin's projections, Nb's d orbitals hold 4.15 electrons, and dxy + dx²−y² − (dxz + dyz)/2 − dz² is −0.02, with z along the axis of Vzz. These counts move charge from anions to cations, so they compare only between sites with like neighbours, and to about 0.03 electron. A positive imbalance makes Vzz more positive, but uneven p orbitals, which aren't counted, often outweigh it.", "At Mn1, Mn2, Mn3, Rh1 and Rh2, a coarser mesh of k-points may change the gradient by up to a quarter, or by 0.04 × 10²¹ V/m² where it is small.", "Where the asymmetry is near 1, Vzz's sign and axis say little."]}, "run_times": {"this_property": ["r²SCAN single point with electric field gradients, 2 runs (12 atoms, spin-polarised): 35 s (480 k-points) and 3.4 min (1,050 k-points) on 16 vCPUs.", "r²SCAN single point (12 atoms, 576 k-points, spin-polarised): 99 s on 16 vCPUs (Intel Xeon).", "Together these used 91 vCPU-minutes."]}}